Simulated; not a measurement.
{"formula": "Zr3Si0.75As0.25", "space_group": "P4_2/n", "property": "random alloy", "of": {"alloy": "Zr3Si1-xAsx", "x": 0.25}, "method": {"name": "r²SCAN on a special quasirandom cell of 64 atoms, at 0 K and without the entropy of mixing", "program": "The DFT code, and icet 4.0 for the arrangement", "known_error": "We have no test on such alloys, and in our tests on eight alloys of two metals, the mixing energy missed the measured or fitted one by 17 meV per atom on average, and by 48 in Cu–Au."}, "notes": ["Neither end member was found to have moments, and the cell was calculated without spin.", "The cell holds only 4 As atoms, so it is a rough stand-in for a random alloy.", "The distances are means over each shared site's 9 nearest atoms."], "values": {"mixing_energy_meV_per_atom": -4.0, "interaction_parameter_eV_per_shared_site": -0.085, "formation_energy_eV_per_atom": -0.66, "density_g_per_cm3": 6.29, "volume_Å3_per_atom": 20.7, "volume_above_vegards_law_percent": 0.0, "mean_nearest_neighbour_distances_Å": {"Zr–Si": 2.82, "Zr–As": 2.84}}, "structure": {"origin_choice": 2, "cell": {"a": 11.023, "c": 5.45}, "sites": [["Zr", "8g", 0.0339, 0.5699, 0.2407], ["Zr", "8g", 0.1118, 0.2229, 0.0291], ["Zr", "8g", 0.1422, 0.6678, 0.7165], [{"Si": 0.75, "As": 0.25}, "8g", 0.0445, 0.2081, 0.5374]], "relaxed_in": "r²SCAN", "starting_structure": "one between the relaxed Zr3Si and Zr3As, both begun in the structure of Zr3Si, which is a calculated one from the Materials Project"}, "ground_state": {"method": "r²SCAN", "program": "dft", "energy_above_hull_meV_per_atom": 14}, "notes_on_the_results": {"notes": ["Among measured and predicted phases the hull is of Zr2Si (I4/mcm), Zr3As (P4_2/n) and Zr, and lies 18 meV per atom below the end members in this structure, from which the mixing energy is taken.", "The mixing energy takes the end members on the cell's own k-points, and would be −4.0 meV per atom with them on their usual meshes. In our tests on small cells of metals, the k-points left errors of up to 4 meV per atom in the mixing energy.", "The structure is the supercell's average, in Zr3Si's symmetry, and the atoms lie up to 0.04 Å from its sites. A learned potential took the relaxation's first steps, and DFT finished it.", "The formation energy is relative to ω-Zr (lower in r²SCAN than its usual form), black As (not its usual form) and diamond Si."]}, "run_times": {"this_property": ["The learned potential PET-MAD, first guess at the structure, which DFT may not use, 2 runs (32 atoms): 17 to 18 s each on 4 vCPUs (AMD EPYC).", "r²SCAN single point, 15 runs: from 19 s (32 atoms, 72 k-points, light settings) to 4.3 min (32 atoms, 72 k-points, spin-polarised, light settings) on 4 vCPUs, summing to 31 min.", "r²SCAN single point, 7 runs (32 atoms, 72 k-points, spin-polarised, light settings): 19 to 88 s each on 16 vCPUs, summing to 5.1 min.", "r²SCAN single point, 3 runs (32 atoms, 72 k-points, spin-polarised, light settings): 4 s each on one H100 GPU, summing to 12 s.", "r²SCAN relaxation (32 atoms, 72 k-points, 6 steps): 19 s on 16 vCPUs (AMD EPYC).", "r²SCAN single point with band energies (32 atoms, 72 k-points, bands at 71 k-points): 84 s on 4 vCPUs (AMD EPYC 9R45).", "r²SCAN single point (32 atoms, 12 k-points, spin-polarised): 48 s on 4 vCPUs (AMD EPYC).", "r²SCAN single point, 19 runs: from 12 s (32 atoms, 72 k-points, light settings) to 3.1 min (64 atoms, 72 k-points) on 16 vCPUs, summing to 12 min.", "r²SCAN relaxation, 2 runs (6 steps): 22 s (32 atoms, 72 k-points) and 3.4 min (64 atoms, 36 k-points) on 16 vCPUs (AMD EPYC).", "r²SCAN single point with band energies (32 atoms, 72 k-points, bands at 71 k-points): 38 s on 16 vCPUs (AMD EPYC).", "The learned potential PET-MAD, relaxations of the shaken end members, with the choice of their supercell (64 atoms): 46 s on 4 vCPUs (AMD EPYC).", "icet and the learned potential PET-MAD, search for a special quasirandom structure, and its relaxation to start DFT from (64 atoms): 50 s on 4 vCPUs (AMD EPYC).", "Together these used 8.3 vCPU-hours and 12 s of an H100.", "Its runs, timed or not, include those on its pure end members."]}}